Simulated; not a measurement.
{"formula": "FeTe", "space_group": "Cmme", "property": "Bader charges", "method": {"name": "r²SCAN+rVV10, with Bader's analysis of the density", "program": "our DFT code", "known_error": "In our tests on over 100 crystals, our DFT code's and VASP's mean charges of an element differed by 0.01 e in the median, and by about 0.3 e at most, in perchlorates, where our DFT code's match a calculation with all the electrons."}, "notes": ["A Bader charge is not an oxidation state: in a salt it's usually smaller, and in an alloy it also counts how the atoms share the space.", "Our own script averages the atoms' charges, and gives any maximum of the density on a bond between two like atoms of a non-metal or metalloid to those atoms.", "The values leave out spin–orbit coupling.", "The remaining notes are on the crystal's structure and ground state.", "In square sheets of Fe in tetrahedra, r²SCAN gives moments that are too large, and often a gap. Real crystals with such sheets are mostly metals, with smaller moments or, as in FeSe and LiFeAs, no magnetic order.", "r²SCAN+rVV10 can choose the wrong magnetic order, or give one to a crystal that really has none."], "caution": "The crystal's structure or ground state is in some doubt; see the notes after the results.", "structure": {"cell": {"a": 5.499, "b": 5.883, "c": 6.217}, "sites": [["Fe", "4a", 0.25, 0, 0], ["Te", "4g", 0, 0.25, 0.2675]], "relaxed_in": "r²SCAN+rVV10", "starting_structure": "a calculated one from the Materials Project"}, "values": {"mean_charges_e": {"Fe": 0.54, "Te": -0.54}, "mean_basin_volumes_Å3": {"Fe": 14.1, "Te": 36.2}}, "ground_state": {"method": "r²SCAN+rVV10", "program": "our DFT code", "energy_above_hull_meV_per_atom": 0, "magnetic_order": "antiferromagnetic"}, "notes_on_the_results": {"notes": ["The remaining notes are on the crystal's structure and ground state.", "The crystal's relaxation began in space group P4/nmm with 4 atoms in the primitive cell, and didn't keep that symmetry.", "Only estimates put some other structures of this formula higher, so one may still be lower. They rest partly on a stored DFT result in our DFT code's r²SCAN, shifted by a fit to the scale of our DFT code's r²SCAN+rVV10, and partly on a structure that a learned potential relaxed, and DFT didn't."]}, "run_times": {"this_property": ["Our DFT code, r²SCAN+rVV10 single point with Bader charges (8 atoms, 200 k-points, spin-polarised): 90 s on 4 vCPUs (Intel Xeon)."]}}